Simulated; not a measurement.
{"formula": "BaNi2In8O15", "space_group": "Cmc2_1", "property": "effective masses", "method": {"name": "r²SCAN+U without spin–orbit coupling or phonons, as the bare bands' conductivity masses, averaged over each edge's carriers at 300 K", "program": "The DFT code and BoltzTraP2 26.3.1"}, "notes": ["A carrier's mass is the harmonic mean over directions.", "The distance to the next band is the least at one k-point, among the states within 0.1 eV of the edge.", "Spin–orbit coupling on its heavy atoms can change the masses markedly.", "The moments are held in their order, which a real crystal may have lost at 300 K. Another order, even of nearly the same energy, can halve or double a heavy mass.", "These masses can depend strongly on the U, and with the same U two codes differed by a quarter in one of our tests. Real carriers in such a crystal may hop as small polarons, which are left out.", "Coordinates of k are in the reciprocal axes of the conventional cell.", "The remaining notes are on the crystal's structure and ground state.", "In our tests on oxides of divalent Mn or Ni, the gap in r²SCAN with a U was mostly too narrow, by up to 1.8 eV.", "r²SCAN+U can choose the wrong magnetic order, or give one to a crystal that really has none."], "caution": "Some of these results are doubtful; see the notes after them.", "values": {"electron_mass_mₑ": 0.25, "electron_masses_by_direction_mₑ": {"along b": 0.25, "along c": 0.25, "along a": 0.26}, "electron_density_of_states_mass_mₑ": 0.25, "effective_density_of_conduction_states_at_300_K_per_cm3": 3.1e+18, "conduction_bottom_at": "Γ", "distance_to_the_next_conduction_band_of_its_spin_eV": 2.07, "hole_mass_mₑ": 17, "hole_masses_by_direction_mₑ": {"along b": 15, "along c": 17, "along a": 18}, "hole_density_of_states_mass_mₑ": 14, "effective_density_of_valence_states_at_300_K_per_cm3": 1.3e+21, "valence_top_at": "zone-boundary point k = (0.5, 0.5, 0)", "distance_to_the_next_valence_band_of_its_spin_eV": 0.0}, "structure": {"cell": {"a": 12.256, "b": 11.106, "c": 9.947}, "sites": [["Ba", "4a", 0, 0.2147, 0.004], ["Ni", "8b", 0.2453, 0.089, 0.0936], ["In", "4a", 0, 0.0641, 0.345], ["In", "4a", 0, 0.4424, 0.6213], ["In", "8b", 0.1314, 0.1637, 0.6288], ["In", "8b", 0.1312, 0.329, 0.3327], ["In", "8b", 0.2354, 0.4134, 0.8682], ["O", "4a", 0, 0.1067, 0.7524], ["O", "4a", 0, 0.2386, 0.4743], ["O", "4a", 0, 0.386, 0.2084], ["O", "8b", 0.1298, 0.0116, 0.4877], ["O", "8b", 0.1303, 0.1558, 0.2341], ["O", "8b", 0.1285, 0.34, 0.7172], ["O", "8b", 0.1275, 0.4749, 0.4763], ["O", "8b", 0.2452, 0.4365, 0.2254], ["O", "8b", 0.2471, 0.2502, 0.4812]], "relaxed_in": "r²SCAN+U (U = 2.4 eV on Ni)", "starting_structure": "a calculated one from the Materials Project"}, "ground_state": {"method": "r²SCAN+U", "program": "dft", "energy_above_hull_meV_per_atom": 21, "magnetic_order": "antiferromagnetic"}, "notes_on_the_results": {"notes": ["HSE06 puts the valence top near k = (0.24, 0.41, 0.02), so the holes' masses may differ from these."], "on_the_method": {"known_error": "We have no test on magnets or on bands as narrow as its holes', whose masses depend strongly on the functional and the U, and whose real carriers often hop as small polarons."}}, "run_times": {"this_property": ["r²SCAN+U single point with band energies, 9 runs (52 atoms, 60 k-points, spin-polarised): from 78 s (bands at 33 k-points) to 14 min (bands at 160 k-points) on 16 vCPUs, summing to 57 min.", "BoltzTraP2, band interpolation and Boltzmann transport (52 atoms, 18 bands, 374 irreducible k-points): 19 s on 4 vCPUs (AMD EPYC).", "Together these used 15 vCPU-hours."]}}